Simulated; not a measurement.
{"title": "On bare α-MoO₃(010), SiF₄ hands one F to one Mo atom, while the rest of it bonds to an O atom", "sort": "barrier of a ligand's transfer to an oxide", "process": "A model of a step in thermal atomic layer etching. Materials and reagents are varied systematically, so this pair needn't be a known or workable etch.", "equation": "O* + SiF₄ → O–SiF₃* + F*", "notation": "A star marks what is bound to the surface. Each gas is the one written molecule, though some would condense or form dimers, as those of Al and Ga do strongly.", "surface": "bare α-MoO₃(010). The reacting atom is one of the top Mo atoms, chosen for its low coordination. It starts with 6 O as neighbours. Only paths that hand the ligand to that atom were searched.", "series": [{"series": "On oxides, SiF₄ hands one F to a metal atom, while the rest of it bonds to an O atom", "what_changes": "the surface", "here": "bare α-MoO₃(010)"}, {"series": "On bare α-MoO₃(010), a reagent hands one F to one Mo atom, while the rest of it bonds to an O atom", "what_changes": "the reagent", "here": "SiF₄"}, {"series": "On bare α-MoO₃(010), MF₄ hands one F to one Mo atom, while the rest of it bonds to an O atom", "what_changes": "the central atom M", "here": "Si"}], "method": {"slab": "The slab was cut from the bulk crystal, with one double layer of octahedra, of which the lower Mo and two in three of their O are held. For this record DFT relaxed all but the 27 held atoms of the slab's 72 (Mo₁₈O₅₄), in a periodic cell of 11.04 by 11.71 Å at 90° (1.29 nm²) that is 22.5 Å high.", "dft": "Plane-wave PAW DFT, with a cutoff of 570 eV (around which the plane waves fade out), the Γ point alone, Gaussian smearing of 0.02 eV and a dipole correction. Each gas is one molecule in a box, at the same cutoff. Structures were converged on r²SCAN+rVV10's own forces, to 0.03 eV/Å unless a doubt says otherwise, by our optimiser, in which a learned potential only chooses the next point. Each energy is then a single point with a search for lower electronic states, magnetic ones included. The values in HSE06-D3(BJ), rev-vdW-DF2, RPBE and ωB97M-V are such single points on r²SCAN+rVV10's structures, and not those methods' own minima or saddles. RPBE has no dispersion term, so can put a state that dispersion binds, as it does a large adsorbed molecule, far too high.", "search": "Paths were searched with the potential PET-MAD (PET-MAD-S 1.6, learned from r²SCAN without spin), with D3(BJ) added. From 32 choices of reacting atoms it relaxed 224 poses with the bonds half made, tried to climb from 33 of them to saddles, and drove the bonds from 20 other starts, and found 13 paths, repeats included. The choices were of these sorts: Si goes to a terminal O of the same Mo atom; Si goes to a bridging O of the same Mo atom; Si goes to a terminal O that isn't bonded to that Mo atom; Si goes to a bridging O that isn't bonded to that Mo atom. One of the lowest paths was then tried in DFT. Each saddle has a negative curvature in DFT, and was followed down on both sides. A lower path, or another reaction altogether, may exist. Any barrier between the gas and the path's start wasn't searched for in DFT.", "zero_point_terms": "They are harmonic, from the vibrations of 12 atoms at and around the reacting bonds, with all the others held.", "warnings": "The optimiser's points go through the program's interface for dynamics, which can warn of a trajectory's energy whenever the search jumps to an unrelated structure. A real change of electronic state at a given structure shows against its single point, and is then listed as a doubt."}, "known_errors": ["This sort of step hasn't been checked against measurements on surfaces.", "A search with twice the effort and another seed led DFT to a highest saddle or a product over 0.1 eV lower in 8 of 28 repeated cases (by up to 1.19 eV), and to another sort of outcome in 3. On bare oxides alone, it found a lower one in 4 of 7. A finer k-mesh changed 14 cases' energies by 0.003 eV on average (0.4% of their mean size), and by at most 0.01.", "Molecules and crystals passed our check of the changes between like cases, against measured or tabulated enthalpies, which include the vibrations that these energies lack. r²SCAN+rVV10's mean errors, with their shares of the enthalpies' mean size, were 0.17 eV (5%) for 19 sublimations of halides, 0.10 eV (9%) for 13 gaseous dimers and adducts, 0.31 eV (33%) for 9 gas reactions that each exchange two to four F for Cl (half of it from InF₃ alone) and 0.33 eV (35%) for 4 reactions that form gaseous acetylacetonates. In the first two groups its values mostly lie above the enthalpies. On r²SCAN+rVV10's structures the four shares were 4, 8, 50 and 52% in HSE06-D3(BJ); 11, 10, 39 and 46% in rev-vdW-DF2; 43, 42, 41 and 53% in RPBE; 4, 5, 35 and 24% in ωB97M-V.", "Energies are electronic ones, extrapolated to no smearing, with no zero-point, thermal or entropy terms and no spin–orbit coupling. They hold for this slab and coverage, and the slab's size wasn't varied for this case.", "Products in which the halogen has also taken the site of one of the surface's O weren't sought, so the series leave out the few that turned up. "], "doubts": ["The face's indices are those of the setting Pbnm. The slab is one sheet, which is too thin for a step that removes Mo.", "Some of these results are doubtful; see the notes after them."], "reacting_bonds": {"site_and_mechanism": "Si goes to a terminal O of the same Mo atom", "bonds_to_form": ["F75–Mo55", "Si73–O64"], "bonds_to_break": ["Si73–F75"], "bonds_free_to_break_or_stay": ["O64–Mo55"]}, "outcome": "One saddle was found on the path.", "values": [{"quantity": "barrier", "definition": "The energy of the saddle less that of the path's start.", "eV": {"r²SCAN+rVV10": 1.24, "HSE06-D3(BJ)": 1.41, "rev-vdW-DF2": 1.28, "RPBE": 1.65, "ωB97M-V": 1.39}, "agreement": "The slab's 4 methods with dispersion span 0.17 eV, or 14% of r²SCAN+rVV10's value.", "zero_point_term_to_add_eV": {"r²SCAN+rVV10": 0.0}}, {"quantity": "saddle's energy from the gas", "definition": "The energy of the saddle less that of the reactants apart. It's negative where the saddle lies below the gas's level.", "eV": {"r²SCAN+rVV10": 0.91, "HSE06-D3(BJ)": 1.16, "rev-vdW-DF2": 1.1, "RPBE": 1.95, "ωB97M-V": 1.1}, "agreement": "The slab's 4 methods with dispersion agree on the sign, and span 0.25 eV, or 27% of r²SCAN+rVV10's value. RPBE, without dispersion, has the same sign as r²SCAN+rVV10.", "zero_point_term_to_add_eV": {"r²SCAN+rVV10": 0.02}}, {"quantity": "reverse barrier", "definition": "The energy of the saddle less that of the path's end.", "eV": {"r²SCAN+rVV10": 0.42, "HSE06-D3(BJ)": 0.4, "rev-vdW-DF2": 0.42, "RPBE": 0.43, "ωB97M-V": 0.39}, "agreement": "The slab's 4 methods with dispersion span 0.03 eV, or 7% of r²SCAN+rVV10's value.", "zero_point_term_to_add_eV": {"r²SCAN+rVV10": -0.01}}, {"quantity": "largest rise", "definition": "Each method's own largest rise from one state to a later one, between the reactants and the products, among the states that it calculated. In r²SCAN+rVV10 it's from the path's start to the saddle.", "eV": {"r²SCAN+rVV10": 1.24, "HSE06-D3(BJ)": 1.41, "rev-vdW-DF2": 1.28, "RPBE": 1.95, "ωB97M-V": 1.39}, "agreement": "The slab's 4 methods with dispersion span 0.17 eV, or 14% of r²SCAN+rVV10's value.", "zero_point_term_to_add_eV": {"r²SCAN+rVV10": 0.0}}, {"quantity": "adsorption energy", "definition": "The energy of the path's start less that of the reactants apart. It's negative where the gas binds, before it reacts. Only places near the reacting sites were searched.", "eV": {"r²SCAN+rVV10": -0.32, "HSE06-D3(BJ)": -0.25, "rev-vdW-DF2": -0.18, "RPBE": 0.3, "ωB97M-V": -0.29}, "agreement": "The slab's 4 methods with dispersion agree on the sign, and span 0.14 eV, or 44% of r²SCAN+rVV10's value. RPBE, without dispersion, has the opposite sign to r²SCAN+rVV10.", "zero_point_term_to_add_eV": {"r²SCAN+rVV10": 0.02}}, {"quantity": "reaction energy", "definition": "The energy of the path's end less that of the reactants apart. It's negative where the step releases energy. The product is the minimum in which this path ends, and may not be the lowest.", "eV": {"r²SCAN+rVV10": 0.49, "HSE06-D3(BJ)": 0.75, "rev-vdW-DF2": 0.68, "RPBE": 1.52, "ωB97M-V": 0.71}, "agreement": "The slab's 4 methods with dispersion agree on the sign, and span 0.26 eV, or 53% of r²SCAN+rVV10's value. RPBE, without dispersion, has the same sign as r²SCAN+rVV10.", "zero_point_term_to_add_eV": {"r²SCAN+rVV10": 0.04}}], "rate_constants": {"about": "log₁₀ of rates in s⁻¹ over one saddle at one site, by harmonic transition-state theory. Each takes its method's energies, and r²SCAN+rVV10's quantum vibrations of the atoms that the zero-point terms cover, with those under 50 cm⁻¹ raised to that. The spread is that of the methods with dispersion. It isn't the whole error, since tunnelling, other paths, anharmonic motion and the other atoms' entropy are left out. None is given where a barrier is too low for the theory, or from a molecule that the method binds by under 3kT. They haven't been checked against measurements, and aren't rates of growth or etching.", "tables": [{"of": "From the gas over the saddle. It's for a free site and an ideal gas at 1 Torr, and holds while adsorbed molecules mostly desorb again. None is given where they would mostly fill the site.", "rates": [{"celsius": 150, "log10_per_second": {"r²SCAN+rVV10": -10.6, "HSE06-D3(BJ)": -13.6, "rev-vdW-DF2": -12.9, "RPBE": -23.0, "ωB97M-V": -12.9}, "spread_in_decades": 3.0}, {"celsius": 250, "log10_per_second": {"r²SCAN+rVV10": -8.4, "HSE06-D3(BJ)": -10.8, "rev-vdW-DF2": -10.2, "RPBE": -18.4, "ωB97M-V": -10.2}, "spread_in_decades": 2.4}, {"celsius": 350, "log10_per_second": {"r²SCAN+rVV10": -6.9, "HSE06-D3(BJ)": -8.9, "rev-vdW-DF2": -8.4, "RPBE": -15.3, "ωB97M-V": -8.4}, "spread_in_decades": 2.0}]}, {"of": "From the path's start over the saddle. The molecule can desorb instead, so this doesn't rank gases by how readily they react.", "rates": [{"celsius": 150, "log10_per_second": {"r²SCAN+rVV10": -3.4, "HSE06-D3(BJ)": -5.5, "rev-vdW-DF2": -4.0, "RPBE": null, "ωB97M-V": -5.3}, "spread_in_decades": 2.1}, {"celsius": 250, "log10_per_second": {"r²SCAN+rVV10": -0.7, "HSE06-D3(BJ)": -2.3, "rev-vdW-DF2": -1.1, "RPBE": null, "ωB97M-V": -2.1}, "spread_in_decades": 1.6}, {"celsius": 350, "log10_per_second": {"r²SCAN+rVV10": 1.2, "HSE06-D3(BJ)": -0.2, "rev-vdW-DF2": null, "RPBE": null, "ωB97M-V": 0.0}}]}, {"of": "Backwards from the path's end over the saddle.", "rates": [{"celsius": 150, "log10_per_second": {"r²SCAN+rVV10": 7.3, "HSE06-D3(BJ)": 7.4, "rev-vdW-DF2": 7.2, "RPBE": 7.1, "ωB97M-V": 7.6}, "spread_in_decades": 0.4}, {"celsius": 250, "log10_per_second": {"r²SCAN+rVV10": 8.2, "HSE06-D3(BJ)": 8.3, "rev-vdW-DF2": 8.1, "RPBE": 8.1, "ωB97M-V": 8.5}, "spread_in_decades": 0.4}, {"celsius": 350, "log10_per_second": {"r²SCAN+rVV10": 8.8, "HSE06-D3(BJ)": 8.9, "rev-vdW-DF2": 8.8, "RPBE": 8.7, "ωB97M-V": 9.1}, "spread_in_decades": 0.3}]}]}, "notes": ["A separate search over sites and conformers found no product of this equation alone that lies more than 0.05 eV below this path's.", "HSE06-D3(BJ)'s values are less sure, since the program warned of the surface before the step, the path's start, the saddle and the path's end (dispersion reference change).", "D3's coefficients for Mo switch near these structures, by a step of about 0.15 eV for each such atom, so HSE06-D3(BJ)'s values, and any that build on them, are less sure."], "states": {"about": "All of these are r²SCAN+rVV10's, unless a key names another method. An atom's number is its place in the cell, and a bonded neighbour is any atom within about 1.3 times the sum of the covalent radii, which at a saddle can be a mere contact. Energies count from the surface before the step, with any arriving gas far away. An imaginary wavenumber is from DFT's curvature along a direction that the optimiser's model gave, so its size is a lower limit. A slab's gap and edges are those of the whole thin slab at its k-points, surface states and underside included, so they aren't the material's own. Where a molecule has no bound empty level, its LUMO is a state of its box. The dipole is the whole cell's, and is positive where its positive end is on top.", "in_order": [{"state": "the surface before the step", "is": "a minimum", "lengths_Å": {"O64–Mo55": 1.67}, "bonded_neighbours_Å": {"Mo55": "O64 1.67, O46 1.75, O37 1.93, O43 1.94, O48 2.18, O28 2.40", "O64": "Mo55 1.67"}, "bader_charges_e": {"Mo55": 2.8, "O64": -0.71}, "gap_eV": {"r²SCAN+rVV10": 2.68, "HSE06-D3(BJ)": 3.66}, "band_edges_from_the_vacuum_eV": {"r²SCAN+rVV10": {"highest_filled": -9.24, "lowest_empty": -6.57}, "HSE06-D3(BJ)": {"highest_filled": -9.99, "lowest_empty": -6.33}}, "dipole_e_Å": 0.03}, {"state": "the arriving gas", "is": "a molecule of SiF₄", "lengths_Å": {"Si73–F75": 1.56}, "bonded_neighbours_Å": {"Si73": "F77 1.56, F75 1.56, F76 1.56, F74 1.56", "F75": "Si73 1.56"}, "bader_charges_e": {"Si73": 3.4, "F75": -0.85}, "homo_lumo_gap_eV": {"r²SCAN+rVV10": 10.54, "HSE06-D3(BJ)": 11.55}}, {"state": "the path's start", "is": "a minimum", "energy_eV": -0.32, "lengths_Å": {"F75–Mo55": 3.39, "Si73–O64": 3.07, "Si73–F75": 1.57, "O64–Mo55": 1.67}, "bonded_neighbours_Å": {"Mo55": "O64 1.67, O46 1.75, O43 1.93, O37 1.93, O48 2.18, O28 2.39", "O64": "Mo55 1.67", "Si73": "F74 1.56, F76 1.56, F77 1.56, F75 1.57", "F75": "Si73 1.57"}, "bader_charges_e": {"Mo55": 2.81, "O64": -0.73, "Si73": 3.4, "F75": -0.86, "sum over the atoms from the gas": -0.01}, "gap_eV": {"r²SCAN+rVV10": 2.68, "HSE06-D3(BJ)": 3.66}, "dipole_e_Å": 0.05}, {"state": "the saddle", "is": "a saddle", "energy_eV": 0.91, "lengths_Å": {"F75–Mo55": 2.22, "Si73–O64": 1.83, "Si73–F75": 1.78, "O64–Mo55": 1.78}, "angles_deg": {"Si73–F75–Mo55": 99, "O64–Mo55–F75": 67, "F75–Si73–O64": 76, "Mo55–O64–Si73": 116}, "imaginary_wavenumber_per_cm": 104, "bonded_neighbours_Å": {"Mo55": "O46 1.72, O64 1.78, O43 1.89, O37 1.99, O48 2.18, O28 2.35, F75 2.22", "O64": "Mo55 1.78, Si73 1.83", "Si73": "F76 1.58, F77 1.58, F74 1.59, F75 1.78, O64 1.83", "F75": "Si73 1.78, Mo55 2.22"}, "bader_charges_e": {"Mo55": 2.87, "O64": -1.07, "Si73": 3.38, "F75": -0.8, "sum over the atoms from the gas": 0.04}, "gap_eV": {"r²SCAN+rVV10": 2.64, "HSE06-D3(BJ)": 3.62}, "dipole_e_Å": -0.34}, {"state": "the path's end", "is": "a minimum", "energy_eV": 0.49, "lengths_Å": {"F75–Mo55": 1.92, "Si73–O64": 1.63, "Si73–F75": 2.71, "O64–Mo55": 1.88}, "bonded_neighbours_Å": {"Mo55": "O46 1.71, O64 1.88, O43 1.91, O37 2.08, O48 2.15, O28 2.39, F75 1.92", "O64": "Si73 1.63, Mo55 1.88", "Si73": "F77 1.56, F74 1.56, F76 1.56, O64 1.63", "F75": "Mo55 1.92"}, "bader_charges_e": {"Mo55": 2.92, "O64": -1.3, "Si73": 3.38, "F75": -0.62, "sum over the atoms from the gas": 0.21}, "gap_eV": {"r²SCAN+rVV10": 2.63, "HSE06-D3(BJ)": 3.62}, "dipole_e_Å": -0.01}]}, "structures": {"about": "Positions in Å of the reacting groups and the atoms that hold them, with the vacuum along +z. The minima and saddles are r²SCAN+rVV10's. The slab is periodic in its plane, so two bonded atoms may be printed a cell apart.", "the path's start": "O28 0.91 -0.01 8.19; O37 2.76 -0.01 10.03; O43 -0.92 -0.01 10.07; O46 0.93 2.01 10.34; O48 0.91 -1.89 10.30; Mo55 0.92 0.28 10.56; O64 0.96 0.09 12.22; Si73 -0.55 1.80 14.28; F74 0.97 2.06 14.51; F75 -0.91 2.07 12.77; F76 -0.90 0.32 14.63; F77 -1.39 2.76 15.17", "the saddle": "O28 0.91 0.00 8.23; O37 2.74 -0.01 9.96; O43 -0.92 -0.06 10.03; O46 1.00 1.98 10.22; O48 0.91 -1.86 10.29; Mo55 0.86 0.30 10.56; O64 1.46 -0.02 12.21; Si73 0.31 0.38 13.57; F74 1.55 0.22 14.55; F75 -0.44 1.14 12.15; F76 -0.52 -0.96 13.57; F77 -0.46 1.47 14.42", "the path's end": "O28 0.91 0.00 8.25; O37 2.76 0.00 9.95; O43 -0.95 -0.06 9.94; O46 1.04 1.92 10.22; O48 0.89 -1.84 10.29; Mo55 0.81 0.28 10.62; O64 1.74 -0.19 12.19; Si73 1.30 -0.46 13.73; F74 2.44 -1.30 14.38; F75 -0.36 0.84 12.03; F76 -0.03 -1.28 13.79; F77 1.14 0.88 14.52"}, "notes_on_the_results": {"doubts": ["The highest saddle lies 0.9 eV above the top of the potential's best path. Either the potential is that far off here, or DFT has lost a lower route."]}, "run_times": ["search for a molecule's low forms with the learned potential OrbMol-v2 (5 atoms): 18 s on 8 vCPUs (AMD EPYC).", "search for the step's paths with the learned potential PET-MAD and D3(BJ) (77 atoms): 3,418 s on 16 vCPUs (Intel Xeon).", "r²SCAN+rVV10 relaxation, with the learned potential PET-MAD choosing the steps, 10 runs (72 to 77 atoms): 46 to 1,099 s each on 16 vCPUs (AMD EPYC, Intel Xeon).", "r²SCAN+rVV10 single point, with a search for lower electronic states, 13 runs (72 to 77 atoms): 62 to 218 s each on 16 vCPUs (AMD EPYC, AMD EPYC 9755, Intel Xeon).", "r²SCAN+rVV10 relaxation of a molecule in the DFT code, with the learned potential PET-MAD choosing the steps (5 atoms): 31 s on 8 vCPUs (AMD EPYC).", "r²SCAN+rVV10 single point of a molecule in the DFT code, with a search for lower electronic states (5 atoms): 36 s on 8 vCPUs (Intel Xeon).", "r²SCAN+rVV10 search for saddles and their ends in the DFT code, with the learned potential PET-MAD choosing the steps (77 atoms): 1,202 s on 16 vCPUs (AMD EPYC).", "search for the lowest product with the learned potential PET-MAD and D3(BJ) (77 atoms): 669 s on 16 vCPUs (AMD EPYC).", "rev-vdW-DF2 single point of a molecule in the DFT code, with a search for lower electronic states (5 atoms): 19 s on 8 vCPUs (Intel Xeon).", "RPBE single point of a molecule in the DFT code, with a search for lower electronic states (5 atoms): 7 s on 8 vCPUs (AMD EPYC).", "HSE06-D3(BJ) single point of a molecule in the DFT code, with a search for lower electronic states (5 atoms): 25 s on 8 vCPUs (AMD EPYC).", "ωB97M-V single point of a molecule in the DFT code, with a search for lower electronic states (5 atoms): 38 s on 8 vCPUs (AMD EPYC).", "rev-vdW-DF2 single point, with a search for lower electronic states (72 atoms): 43 s on 16 vCPUs (AMD EPYC).", "RPBE single point, with a search for lower electronic states (72 atoms): 26 s on 16 vCPUs (AMD EPYC).", "HSE06-D3(BJ) single point, with a search for lower electronic states (72 atoms): 15 s on one H200.", "ωB97M-V single point, with a search for lower electronic states (72 atoms): 29 s on one H100.", "rev-vdW-DF2 single points on 3 structures in the DFT code, with a search for lower electronic states (77 atoms): 140 s on 16 vCPUs (AMD EPYC).", "RPBE single points on 3 structures in the DFT code, with a search for lower electronic states (77 atoms): 82 s on 16 vCPUs (AMD EPYC).", "HSE06-D3(BJ) single points on 3 structures in the DFT code, with a search for lower electronic states (77 atoms): 39 s on one H200.", "ωB97M-V single points on 3 structures in the DFT code, with a search for lower electronic states (77 atoms): 89 s on one H200.", "r²SCAN+rVV10 force constants by finite differences in the DFT code, 4 runs (72 to 77 atoms): 285 to 858 s each on 16 vCPUs (AMD EPYC, Intel Xeon).", "r²SCAN+rVV10 force constants by finite differences in the DFT code (5 atoms): 88 s on 8 vCPUs (AMD EPYC)."]}